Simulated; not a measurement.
{"formula": "Y4PtSe3", "space_group": "Cmmm", "property": "electric field gradients and quadrupole couplings", "method": {"name": "r²SCAN", "program": "dft", "known_error": "In our tests on 74 crystals, 83 quadrupole couplings of various elements lay typically 10% from the measured ones, and within 25% four times in five, though small ones can be far off."}, "notes": ["The gradients are for atoms at rest. Vzz is the tensor's principal value of largest size. A site's number counts its element's sites in the structure's order.", "Spin–orbit coupling is left out, which can move the gradients at and beside Pt. In our tests it moved some heavy elements' by next to nothing, and Bi's in Bi₂Se₃ by over half."], "caution": "Some of these results are doubtful; see the notes after them.", "structure": {"cell": {"a": 8.316, "b": 11.694, "c": 4.024}, "sites": [["Y", "4g", 0.2689, 0, 0], ["Y", "4j", 0, 0.2559, 0.5], ["Pt", "2c", 0.5, 0, 0.5], ["Se", "2d", 0, 0, 0.5], ["Se", "4e", 0.25, 0.25, 0]], "relaxed_in": "r²SCAN", "starting_structure": "a calculated one from the Alexandria database"}, "values": {"sites": {"Y1": {"Vzz_1e21_V_per_m2": 2.23, "asymmetry": 0.37}, "Y2": {"Vzz_1e21_V_per_m2": -4.59, "asymmetry": 0.28}, "Pt": {"Vzz_1e21_V_per_m2": null}, "Se1": {"Vzz_1e21_V_per_m2": 2.0, "asymmetry": 0.09, "Vzz_axis": "along b (towards a neighbouring Y)"}, "Se2": {"Vzz_1e21_V_per_m2": 2.79, "asymmetry": 0.96, "Vzz_axis": "at 50° to its shortest bond (to Y)"}}}, "ground_state": {"method": "r²SCAN", "program": "dft", "energy_above_hull_meV_per_atom": 29, "magnetic_order": "none"}, "notes_on_the_results": {"notes": ["In 10²¹ V/m², Vzz comes out as −29.3 (asymmetry 0.55) at Pt. That isn't given as a value, since it's what is left of large parts that cancel, on which our codes have disagreed.", "By Löwdin's projections, Se1's p orbital along the axis of Vzz holds 1.58 electrons, and the two across it 1.59 each on average; Se2's p orbital along the axis of Vzz holds 1.57 electrons, and the two across it 1.57 each on average. These counts move charge from anions to cations, so they compare only between sites with like neighbours, and to about 0.03 electron. In our tests an imbalance of under 0.2 electron followed the gradient poorly.", "At Y1 and Y2, a coarser mesh of k-points may change the gradient by up to a quarter, or by 0.04 × 10²¹ V/m² where it is small.", "Where the asymmetry is near 1, Vzz's sign and axis say little."]}, "run_times": {"this_property": ["r²SCAN single point with electric field gradients, 2 runs (8 atoms): 13 s (960 k-points) and 26 s (2,000 k-points) on 16 vCPUs (Intel Xeon).", "r²SCAN single point (8 atoms, 432 k-points): 22 s on 4 vCPUs (Intel Xeon).", "Together these used 12 vCPU-minutes."]}}